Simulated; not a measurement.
{"formula": "La2MgTiO6", "space_group": "P2_1/c", "property": "cell", "units": {"volume": "Å³ per atom", "a": "Å", "b": "Å", "c": "Å", "β": "degrees"}, "notes": ["The measured volume is a single paper's, mostly at room temperature, and other papers' can differ from it by 1 or 2%.", "A calculated cell leaves out zero-point and thermal expansion, unless its method names them.", "The starting structure is a measured one from the Crystallography Open Database, with 20 atoms in the primitive cell.", "A method without structure_from relaxed the crystal itself. Its time sums all of its runs on this crystal, with any search of magnetic orders. A method with structure_from starts from that ground state, whose runs its time leaves out, and so does one with relaxed_again_from, which then relaxes the crystal by its own method. Runs on elements and free atoms, which many crystals share, are mostly left out too. Machines differ, so like runs' times can differ severalfold. K-points are counted before symmetry."], "calculated": {"the local density approximation": [{"method": "LDA", "program": "our DFT code", "values": {"volume": 11.69, "a": 5.48, "b": 5.507, "c": 9.479, "β": 125.22}, "vCPU_hours": 0.14, "longest_run": "Our DFT code, LDA relaxation (20 atoms, 36 k-points, 7 steps): 71 s on 4 vCPUs (Intel Xeon)"}], "GGAs": [{"method": "AM05", "program": "VASP 6.6.1", "values": {"volume": 12.1, "a": 5.528, "b": 5.587, "c": 9.579, "β": 125.13}}, {"method": "BLYP", "program": "our DFT code", "values": {"volume": 12.92, "a": 5.635, "b": 5.73, "c": 9.781, "β": 125.11}, "vCPU_hours": 0.14, "longest_run": "Our DFT code, BLYP relaxation (20 atoms, 36 k-points, 10 steps): 43 s on 4 vCPUs (AMD EPYC)"}, {"method": "PBE", "program": "VASP 6.6.1", "values": {"volume": 12.5, "a": 5.584, "b": 5.653, "c": 9.683, "β": 125.12}}, {"method": "PBE", "program": "our DFT code", "values": {"volume": 12.5, "a": 5.582, "b": 5.655, "c": 9.683, "β": 125.11}, "vCPU_hours": 0.16, "longest_run": "Our DFT code, PBE relaxation (20 atoms, 36 k-points, 7 steps): 77 s on 4 vCPUs (Intel Xeon)"}, {"method": "PBEsol", "program": "our DFT code", "values": {"volume": 12.05, "a": 5.525, "b": 5.575, "c": 9.569, "β": 125.15}, "vCPU_hours": 0.18, "longest_run": "Our DFT code, PBEsol relaxation (20 atoms, 36 k-points, 6 steps): 68 s on 4 vCPUs (Intel Xeon)"}, {"method": "PBEsol", "program": "VASP 6.6.1", "values": {"volume": 12.05, "a": 5.525, "b": 5.575, "c": 9.569, "β": 125.16}}, {"method": "revPBE", "program": "our DFT code", "values": {"volume": 12.77, "a": 5.613, "b": 5.704, "c": 9.747, "β": 125.06}, "vCPU_hours": 0.11, "longest_run": "Our DFT code, revPBE relaxation (20 atoms, 36 k-points, 7 steps): 31 s on 4 vCPUs (AMD EPYC)"}, {"method": "RPBE", "program": "our DFT code", "values": {"volume": 12.87, "a": 5.625, "b": 5.721, "c": 9.77, "β": 125.05}, "vCPU_hours": 0.15, "longest_run": "Our DFT code, RPBE relaxation (20 atoms, 36 k-points, 7 steps): 75 s on 4 vCPUs (Intel Xeon)"}], "GGAs with dispersion forces": [{"method": "BEEF-vdW", "program": "VASP 6.6.1", "values": {"volume": 12.63, "a": 5.603, "b": 5.668, "c": 9.719, "β": 125.11}}, {"method": "optB86b-vdW", "program": "VASP 6.6.1", "values": {"volume": 12.21, "a": 5.555, "b": 5.594, "c": 9.615, "β": 125.2}}, {"method": "optB88-vdW", "program": "VASP 6.6.1", "values": {"volume": 12.33, "a": 5.571, "b": 5.612, "c": 9.649, "β": 125.18}}, {"method": "PBE+D3", "program": "our DFT code", "values": {"volume": 12.2, "a": 5.548, "b": 5.595, "c": 9.612, "β": 125.17}, "vCPU_hours": 0.14, "longest_run": "Our DFT code, PBE+D3 relaxation (20 atoms, 36 k-points, 7 steps): 36 s on 4 vCPUs (AMD EPYC)"}, {"method": "rev-vdW-DF2", "program": "VASP 6.6.1", "values": {"volume": 12.24, "a": 5.558, "b": 5.601, "c": 9.622, "β": 125.19}}, {"method": "revPBE+D3", "program": "our DFT code", "values": {"volume": 12.18, "a": 5.547, "b": 5.592, "c": 9.61, "β": 125.17}, "vCPU_hours": 0.13, "longest_run": "Our DFT code, revPBE+D3 relaxation (20 atoms, 36 k-points, 7 steps): 57 s on 4 vCPUs (Intel Xeon)"}, {"method": "rVV10", "program": "VASP 6.6.1", "values": {"volume": 12.59, "a": 5.61, "b": 5.653, "c": 9.716, "β": 125.19}}, {"method": "vdW-DF-cx", "program": "VASP 6.6.1", "values": {"volume": 12.11, "a": 5.541, "b": 5.577, "c": 9.589, "β": 125.2}}, {"method": "vdW-DF2", "program": "VASP 6.6.1", "values": {"volume": 13.08, "a": 5.672, "b": 5.736, "c": 9.834, "β": 125.15}}, {"method": "vdW-DF3-opt2", "program": "VASP 6.6.1", "values": {"volume": 12.18, "a": 5.551, "b": 5.59, "c": 9.608, "β": 125.2}}], "meta-GGAs": [{"method": "LAK", "program": "VASP 6.6.1", "values": {"volume": 12.48, "a": 5.597, "b": 5.623, "c": 9.7, "β": 125.17}}, {"method": "MS2", "program": "VASP 6.6.1", "values": {"volume": 12.07, "a": 5.535, "b": 5.566, "c": 9.588, "β": 125.15}}, {"method": "revTPSS", "program": "VASP 6.6.1", "values": {"volume": 12.21, "a": 5.562, "b": 5.583, "c": 9.622, "β": 125.21}}, {"method": "r²SCAN", "program": "our DFT code", "values": {"volume": 12.21, "a": 5.558, "b": 5.588, "c": 9.624, "β": 125.19}, "vCPU_hours": 0.21, "longest_run": "Our DFT code, r²SCAN relaxation (20 atoms, 36 k-points, 7 steps): 77 s on 4 vCPUs (Intel Xeon 6975P-C)"}, {"method": "r²SCAN", "program": "VASP 6.6.1", "values": {"volume": 12.19, "a": 5.556, "b": 5.584, "c": 9.62, "β": 125.19}}, {"method": "r²SCAN", "program": "ABINIT 10.8.3", "values": {"volume": 12.28, "a": 5.569, "b": 5.599, "c": 9.642, "β": 125.2}}, {"method": "r²SCAN+D3", "program": "our DFT code", "values": {"volume": 12.07, "a": 5.542, "b": 5.561, "c": 9.591, "β": 125.22}, "vCPU_hours": 0.22, "longest_run": "Our DFT code, r²SCAN+D3 single point (20 atoms, 36 k-points, spin-polarised): 60 s on 4 vCPUs (Intel Xeon)"}, {"method": "r²SCAN+D4", "program": "our DFT code", "values": {"volume": 12.12, "a": 5.547, "b": 5.572, "c": 9.601, "β": 125.21}, "vCPU_hours": 0.23, "longest_run": "Our DFT code, r²SCAN+D4 single point (20 atoms, 36 k-points, spin-polarised): 67 s on 4 vCPUs (Intel Xeon)"}, {"method": "r²SCAN+rVV10", "program": "our DFT code", "values": {"volume": 12.09, "a": 5.545, "b": 5.562, "c": 9.595, "β": 125.22}, "vCPU_hours": 0.42, "longest_run": "Our DFT code, r²SCAN+rVV10 relaxation (20 atoms, 36 k-points, 6 steps): 34 s on 16 vCPUs (AMD EPYC)"}, {"method": "SCAN", "program": "VASP 6.6.1", "values": {"volume": 12.12, "a": 5.545, "b": 5.571, "c": 9.603, "β": 125.19}}], "hybrid functionals": [{"method": "B3LYP", "program": "our DFT code", "values": {"volume": 12.53, "a": 5.584, "b": 5.659, "c": 9.691, "β": 125.12}, "vCPU_hours": 1.9, "longest_run": "Our DFT code, B3LYP relaxation (20 atoms, 18 k-points, 6 steps): 4.9 min on 16 vCPUs (Intel Xeon)"}, {"method": "HSE06", "program": "our DFT code", "values": {"volume": 12.15, "a": 5.538, "b": 5.59, "c": 9.599, "β": 125.15}, "vCPU_hours": 1.4, "longest_run": "Our DFT code, HSE06 relaxation (20 atoms, 18 k-points, 7 steps): 3.0 min on 16 vCPUs (AMD EPYC)"}, {"method": "HSE06", "program": "VASP 6.6.1", "values": {"volume": 12.14, "a": 5.536, "b": 5.59, "c": 9.596, "β": 125.14}}, {"method": "HSE06+D3", "program": "our DFT code", "values": {"volume": 11.76, "a": 5.494, "b": 5.513, "c": 9.506, "β": 125.23}, "vCPU_hours": 2.4, "longest_run": "Our DFT code, HSE06+D3 relaxation (20 atoms, 18 k-points, 6 steps): 5.3 min on 16 vCPUs (Intel Xeon)"}, {"method": "HSEsol", "program": "our DFT code", "values": {"volume": 11.85, "a": 5.501, "b": 5.536, "c": 9.524, "β": 125.2}, "vCPU_hours": 1.9, "longest_run": "Our DFT code, HSEsol relaxation (20 atoms, 18 k-points, 6 steps): 4.9 min on 16 vCPUs (AMD EPYC)"}, {"method": "PBE0", "program": "our DFT code", "values": {"volume": 12.15, "a": 5.54, "b": 5.588, "c": 9.6, "β": 125.16}, "vCPU_hours": 2.1, "longest_run": "Our DFT code, PBE0 single point with band energies (20 atoms, 24 k-points, bands at 3 k-points): 3.9 min on 16 vCPUs (AMD EPYC)"}, {"method": "r²SCAN0", "program": "our DFT code", "values": {"volume": 12.01, "a": 5.531, "b": 5.553, "c": 9.574, "β": 125.21}, "vCPU_hours": 1.6, "longest_run": "Our DFT code, r²SCAN0 relaxation (20 atoms, 18 k-points, 7 steps): 3.0 min on 16 vCPUs (AMD EPYC)"}, {"method": "r²SCANh", "program": "our DFT code", "values": {"volume": 12.14, "a": 5.547, "b": 5.575, "c": 9.604, "β": 125.2}, "vCPU_hours": 1.6, "longest_run": "Our DFT code, r²SCANh relaxation (20 atoms, 18 k-points, 6 steps): 2.7 min on 16 vCPUs (AMD EPYC)"}]}, "without_a_value": [{"methods": ["r²SCAN-L in VASP"], "why": "Our set-up doesn't run it."}, {"methods": ["OFR2 in VASP"], "why": "Our set-up doesn't run it."}]}